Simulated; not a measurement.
{"formula": "La3Zn3Ge2SbO14", "space_group": "P321", "property": "second-order optical susceptibility", "method": {"name": "r²SCAN perturbation theory to third order, for the electrons at low frequency with the ions held", "program": "The DFT code, with our own scripts for the figures over directions", "known_error": "In our tests on 17 crystals with gaps over 1.5 eV in r²SCAN, a main entry was typically 15% from the one measured with infrared light and at worst 3 times it, in NaNO₂, and small entries were far rougher."}, "notes": ["The response has local fields but no excitons, and keeps r²SCAN's own gap, which is about 3.6 eV on its k-mesh, though a mesh can miss the band edges.", "d is half of χ⁽²⁾, in Voigt's notation with x along a and z along c. Symmetry, and Kleinman's at low frequency, gives the entries that aren't listed, and all change sign in the inverted crystal.", "A powder's d is Kurtz and Perry's root mean square over orientations, which ignores phase matching. The largest d is a size, without its sign.", "Miller's ratio is the powder's d over the cube of the mean linear susceptibility.", "r²SCAN can make the gap of an oxide of Zn far too narrow and the electrons' response too large, as in our tests it made ZnO's d₃₃ three times what Zu et al. (arXiv:2304.14532) measured.", "The values leave out spin–orbit coupling.", "The remaining notes are on the crystal's structure and ground state.", "The gap in r²SCAN is typically 20 to 30% too narrow, by our tests."], "caution": "Some of these results are doubtful; see the notes after them.", "values": {"powder_d_pm_per_V": 1.85, "largest_d_with_pump_and_harmonic_polarised_alike_pm_per_V": 2.69, "light_polarised_for_that_d": "along a", "d_pm_per_V": {"d11": -2.69}, "refractive_indices_for_light_polarised": {"across c": 1.927, "along c": 1.939}, "miller_ratio_pm_per_V": 0.091}, "structure": {"cell": {"a": 8.328, "c": 5.238}, "sites": [["La", "3e", 0.4214, 0, 0], ["Zn", "3f", 0.7633, 0, 0.5], ["Ge", "2d", "1/3", "2/3", 0.5501], ["Sb", "1a", 0, 0, 0], ["O", "2d", "1/3", "2/3", 0.2169], ["O", "6g", 0.0837, 0.2238, 0.2192], ["O", "6g", 0.1516, 0.681, 0.6993]], "relaxed_in": "r²SCAN", "starting_structure": "a calculated one from the Materials Project"}, "ground_state": {"method": "r²SCAN", "program": "dft", "energy_above_hull_meV_per_atom": 3, "magnetic_order": "none"}, "notes_on_the_results": {"notes": ["A vibration at Γ is imaginary, at 57i cm⁻¹, so in r²SCAN the crystal would distort, unless zero-point motion or heat holds it. The values are for the structure as it stands."]}, "run_times": {"this_property": ["r²SCAN DFPT Raman tensors and χ⁽²⁾ with their ground state (23 atoms, 12 k-points, 45-point k-mesh for the density and further k-points of its own for the field's response): 2.3 min on 16 vCPUs (Intel Xeon)."]}}